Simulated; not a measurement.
{"formula": "RbInS2", "space_group": "C2/c", "property": "an insulator's quasiparticle gap, as photoemission measures it", "method": {"name": "a repeat of G₀W₀, starting from the crystal as relaxed in r²SCAN+rVV10", "program": "VASP 6.6.1", "settings": {"start": "r²SCAN"}, "as_run": ["VASP couldn't repeat G₀W₀ from r²SCAN. Its runs for the basis gave no result. GW on this cell needed more memory than we give it."], "the_first_calculation_in_general": "One step of many-body perturbation theory corrects a starting functional's band edges for screened exchange and correlation. Excitons, phonons and spin–orbit coupling, which usually lower absorption edges, are left out. Started from r²SCAN it averaged 0.1 eV above 24 simple solids' measured gaps, and started from HSE06 0.3, scattering by 0.2. From r²SCAN, shallow filled d levels left gaps too narrow, by 1.4 eV in CuCl and 0.5 in ZnO, probably partly because our basis is incomplete. Our DFT code calculates the quasiparticle levels. Our own scripts extrapolate them in plane waves and k-points, interpolate the corrections onto the crystal's denser bands, and for heavy atoms may estimate spin–orbit coupling from its effect in r²SCAN."}, "values": {}, "structure": {"cell": {"a": 11.079, "b": 11.079, "c": 15.595, "beta": 100.26}, "sites": [["Rb", "8f", 0.035, 0.1876, 0.3874], ["Rb", "8f", 0.2156, 0.4384, 0.1133], ["In", "8f", 0.1017, 0.1882, 0.6594], ["In", "8f", 0.1469, 0.4367, 0.8408], ["S", "4e", 0, 0.428, 0.25], ["S", "4e", 0, 0.9471, 0.25], ["S", "8f", 0.0467, 0.3129, 0.9391], ["S", "8f", 0.2031, 0.0627, 0.5623], ["S", "8f", 0.2404, 0.1878, 0.2495]], "relaxed_in": "r²SCAN+rVV10", "starting_structure": "a measured one from the Crystallography Open Database"}, "notes_on_the_results": {"notes": ["VASP couldn't repeat G₀W₀ from r²SCAN. Its runs for the basis gave no result. GW on this cell needed more memory than we give it.", "On its main run's k-points VASP gives 3.68 eV and our DFT code 3.66. VASP's figure is set aside, since the two codes' PAW files differ in so small a basis."]}, "run_times": {"this_calculation": ["VASP, G₀W₀@r²SCAN quasiparticle energies with their ground state (32 atoms, 1 k-point, 2,280 bands, 100 eV screening cutoff): 36 min on 60 vCPUs (AMD EPYC).", "VASP, G₀W₀@r²SCAN quasiparticle energies with their ground state, out of memory (32 atoms, 1 k-point, 165 eV screening cutoff): 61 s on 60 vCPUs (Intel Xeon).", "Together these used 37 vCPU-hours."]}}